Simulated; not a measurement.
{"formula": "Cs3Rb3CdI8", "space_group": "R-3m", "property": "orbital make-up of the electronic states", "method": {"name": "r²SCAN+rVV10, with Löwdin's projections of the states", "program": "our DFT code", "known_error": "In our tests on 61 crystals, our DFT code and VASP agreed within 0.05 eV on a centre and 1 point on a share nine times in ten, but another choice of orbitals often changes a share by 10 to 60% of itself, and typically moves a centre by 0.1 eV, or by 0.3 for an early metal's d and 0.7 for a metal's p."}, "notes": ["Our DFT code projects the states on free atoms' orbitals, made orthogonal by Löwdin's method, and our own script averages over energy, so counts and shares are approximate.", "A shell's centre is the mean energy of the middle 80% of its filled states, over all its element's atoms, and its marks are the means around their 10% and 90% points. Its count includes its share of the bonds, so a formally empty shell has one too.", "In our tests against measurement (in arXiv:1505.05245 and arXiv:2007.11150), r²SCAN put the d states of Zn and Cd 1.6 to 3.2 eV too high.", "Energies are from the valence-band top, and states are counted down to −17 eV. A shell may have gaps between its marks, so its centre is a mean and needn't be a level. Weight in a distant band can pull a mark far out, and the centre too.", "The shares of the highest filled and the lowest empty state are means over any states that are degenerate with them. Those within 0.3 eV can differ, since a flatter band nearby can outweigh that state.", "The empty d shell of Cs isn't projected on, so the other atoms' shares take in part of that weight.", "These states are calculated without spin–orbit coupling, which would split Cs 5p, I 5p and Rb 4p.", "The remaining notes are on the crystal's structure and ground state.", "The gap of a halide in r²SCAN+rVV10 is typically 25 to 35% too narrow, by our tests.", "With spin–orbit coupling a gap in r²SCAN+rVV10 is usually too narrow, so it needn't be nearer the real one than the gap without."], "caution": "Some of these results are doubtful; see the notes after them.", "structure": {"cell": {"a": 10.282, "c": 26.316}, "sites": [["Cs", "9d", 0.5, 0, 0.5], ["Rb", "9e", 0.5, 0, 0], ["Cd", "3a", 0, 0, 0], ["I", "6c", 0, 0, 0.2552], ["I", "18h", 0.1404, 0.8596, 0.0663]], "relaxed_in": "r²SCAN+rVV10", "starting_structure": "a calculated one from the Alexandria database"}, "values": {"filled_shells": {"Cs 5p": {"electrons_per_atom": 6.0, "centre_eV": -7.04, "lower_mark_eV": -7.1, "upper_mark_eV": -7.0}, "Rb 4p": {"electrons_per_atom": 6.0, "centre_eV": -9.51, "lower_mark_eV": -9.6, "upper_mark_eV": -9.4}, "Cd 4d": {"electrons_per_atom": 10.0, "centre_eV": -7.16, "lower_mark_eV": -7.2, "upper_mark_eV": -7.1}, "I 5p": {"electrons_per_atom": 5.7, "centre_eV": -0.58, "lower_mark_eV": -1.5, "upper_mark_eV": -0.1}}, "shares_within_0.3_eV_of_the_valence_band_top_percent": {"I 5p": 97, "Cd 4d": 1, "the rest": 2}, "shares_within_0.3_eV_of_the_conduction_band_bottom_percent": {"I 5p": 25, "the rest": 75}, "shares_of_the_highest_filled_state_percent": {"I 5p": 98, "Cd 4d": 1, "the rest": 1}, "shares_of_the_lowest_empty_state_percent": {"I 5p": 22, "the rest": 78}}, "ground_state": {"method": "r²SCAN+rVV10", "program": "our DFT code", "energy_above_hull_meV_per_atom": 57, "magnetic_order": "none"}, "notes_on_the_results": {"notes": ["The highest energy at which Cs 5p holds most of the states is −6.91 eV, and the next band begins 4.05 eV above that. The highest energy at which Rb 4p holds most of the states is −9.36 eV, and the next band begins 2.10 eV above that.", "The rest of the states lies in shells that aren't named, such as most elements' outer s, or in no orbital, as between the atoms. At the conduction-band bottom it is so large that the named shells are a poor description. Most metals' empty p shells aren't projected on, so their neighbours' counts and shares take in part of that weight."]}, "run_times": {"this_property": ["Our DFT code, r²SCAN+rVV10 single point with density of states (15 atoms, 3×3×3 k-mesh, 7×7×7 k-mesh for the density of states): 48 s on 16 vCPUs (Intel Xeon)."]}}